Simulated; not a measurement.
{"property": "binding of a point defect to a dislocation", "host": "GaAs", "host_structure": "zinc-blende", "dislocation": "perfect 60° dislocation", "burgers_vector": "1/2⟨110⟩, 4.01 Å long", "line": "⟨110⟩", "glide_plane": "{111}", "core": "As core", "form": "glide set, with a 5/7 ring and a single period (rings as seen along the line)", "defect": "S in place of As", "series": ["Substitutes for As, and its vacancy, at the perfect 60° dislocation (As core) in GaAs, by defect", "S in place of As at the dislocations of GaAs, by dislocation"], "definition": "The defect's energy in the perfect crystal less that at its best place found at the core, each over the same cell without it, so that a positive value means attraction. The defect is defined by the atoms added and removed, and may take any shape. The main value has the Fermi level at the middle of each method's own gap, and on each side the charge that HSE06 makes stable there, among those found. The cores' own bands keep their filling.", "cell": "A periodic cell of 576 atoms, 16.0 Å long along the line, has two straight dislocations of opposite sign. Each lies 20 Å from the nearest other, and the cell was strained to cancel its mean stress, except along the line. They were begun undissociated, and the cell is too small for widely split partials. The two cores are chemically unlike, and can carry opposite charges, which shifts each one's electrostatic potential. One dislocation takes the defect.", "method": "Plane-wave PAW DFT in our DFT code, at 0 K, with no vibrations or spin–orbit coupling. Every run has a cutoff of 330 eV (the middle of its fade, and below the program's default for many elements), with our DFT code's larger frozen core for As, and Gaussian smearing of 0.01 eV. r²SCAN relaxed the structures, at its own lattice. The values in HSE06 and a dielectric-dependent r²SCAN hybrid (8.6% exact exchange, which is 1/ε∞ in r²SCAN) are single points on those. Each supercell's energy follows our DFT code's search for lower electronic states, magnetic ones included. The reference is a perfect supercell of 576 atoms with the same length along the line. Forces are under 0.02 eV/Å, at the k-point (¼, ¼, ¼). Charged cells have Kumagai and Oba's correction, with r²SCAN's static permittivity (a mean of 13.7), and the two cells are aligned by the potential at the atoms farthest from the cores. A charge counts only where our own test finds its carriers bound to the defect, and not spread through the cell or along a core. A carrier that only a hybrid's own relaxation would trap is missed.", "search": "At the core the learned potential PET-MAD made 57 relaxations, from unlike sites and from random leaps. At each charge of the main search another learned potential relaxed 37 starts. DFT relaxed 19 structures: the lowest of those and some sites picked for their strain or bonding, and at other charges its own lowest and some with a bond opened. The perfect crystal was searched likewise, with 3 in DFT.", "known_errors": "This kind of calculation missed its small check against measurements. In Si, r²SCAN binds neutral O 44% and neutral B 90% more strongly than measured, and neutral Au 53% more weakly, though measurements average over sites. A weaker check of sites, mostly against images of nitride alloys, passed with 9 of 10: in eight cases in GaN, AlN and diamond (four from one experiment) r²SCAN puts the solute on the observed side of the core, as its size alone would, and in GaN it picks the dislocation that gathers more Al, but not the one that gathers more Mg. Binding energies in other hosts, and the charge levels, are unchecked. In 15 repeats, a cell with 1.8 times the atoms changed r²SCAN's binding by 0.025 eV (3%) on average, and by up to 0.08 eV (20%) for a charged dopant in GaAs. In 5, a longer line changed it by 0.016 eV (1%) on average. In 29 random cases, two searches from different seeds, one twice as wide and neither with exchanges of atoms, gave main values within 0.05 eV in 25. For a vacancy and an interstitial in SiC they differed by 0.6 and 0.7 eV (19 and 66%). In 6 cases the energy at some charge differed by over 0.1 eV, so the other charges and the levels are less sure. On 67 bindings in 14 semiconductors, r²SCAN in VASP differed by 0.024 eV (2%) on average, and at most by 0.18 eV (43%), for Cu in InP. That leaves out five in which VASP ended in another spin state, and those in which it gave no value. In 58 tests of r²SCAN, PBEsol and RPBE on small cells, these settings gave forces within 0.5% of those at 600 eV with the default cores.", "doubts": ["A charged defect's binding here includes the electrostatic potential of a charged line, which depends on the distance to the other core, and in a real crystal on its screening."], "charge": {"at_the_core": 1, "in_the_perfect_crystal": 1}, "binding_energy_eV": {"r²SCAN": 0.58, "HSE06": 0.61, "dielectric-dependent r²SCAN hybrid": 0.6}, "agreement": "All find attraction. They span 0.03 eV, or 5% of their mean size.", "by_charge": {"+1": {"r²SCAN at the core": "4 Ga at 2.37–2.52 Å, 0.0 μB", "r²SCAN in the perfect crystal": "4 Ga at 2.49 Å, 0.0 μB", "binding_eV": {"r²SCAN": 0.58, "HSE06": 0.61}}, "0": {"r²SCAN at the core": "leaves electrons in a band", "r²SCAN in the perfect crystal": "leaves electrons in a band"}, "−1": {"r²SCAN at the core": "3 Ga at 2.29–2.36 Å, 0.0 μB", "r²SCAN in the perfect crystal": "leaves electrons in a band"}, "−3": {"r²SCAN at the core": "leaves electrons in a band", "r²SCAN in the perfect crystal": "not calculated"}}, "charge_levels": {"about": "Transitions between the charges that count, in eV above the perfect crystal's valence edge, so with no shallow, hydrogen-like ones. HSE06 has only the charges that r²SCAN makes stable in or near its gap, at the core or in the crystal. The core's are given only within the window in which the clean core stays neutral, as judged by the clean array's bands and by opening or forming a bond to trap two carriers, with like trials of one. Here it's narrowed by a deeper trap, which separate runs found by relaxing a guest's charged form without the guest.", "r²SCAN": {"crystal's_gap": 0.96, "in_the_perfect_crystal": "none found", "window": [0.16, 0.72], "at_the_core": "none found", "binding_eV_with_the_Fermi_level_at_the_window's_ends": [0.58, 0.59]}, "HSE06": {"crystal's_gap": 1.36, "in_the_perfect_crystal": "none found", "window": [0.39, 1.08], "at_the_core": {"+1/−1": 0.98}, "binding_eV_with_the_Fermi_level_at_the_window's_ends": [0.61, 0.81]}}, "by_place": {"about": "r²SCAN's binding at each unlike place that it relaxed, with the charge +1 there and in the perfect crystal. It leaves out 1 where the defect didn't hold that charge or the other dislocation changed, which may be lower.", "columns": ["x from the core's middle (Å)", "y", "the clean site's volume (% over the crystal's)", "nearest atoms", "binding (eV)"], "rows": [[-1.1, -3.7, -7.4, "4 Ga at 2.37–2.52 Å", 0.58], [4.0, -0.4, -1.5, "3 Ga at 2.34–2.37 Å", 0.51], [-5.0, -0.3, -0.2, "3 Ga at 2.35–2.38 Å", 0.49], [0.6, -0.5, 8.7, "1 As + 2 Ga at 2.36–2.37 Å", 0.4], [-2.1, 3.0, 9.4, "3 Ga at 2.39–2.41 Å", 0.03], [10.1, 9.8, 0.2, "4 Ga at 2.47–2.50 Å", -0.04, "between the dislocations"], [-1.6, -0.4, -3.2, "3 Ga + 1 As at 2.42–2.51 Å", -0.05]]}, "structures_in_r²SCAN": {"about": "Of the main states. Atoms are given in Å from the guest, with z along the line, and at the core y normal to {111}. The crystal's nearest neighbours are 2.45 Å apart. A Löwdin charge depends on its basis, and suits only a comparison of the two places.", "clean_core": {"period_ang": 4.01, "in_8.02_ang_of_line": {"rings_of_3_4_5_or_7_atoms": {"5": 2, "7": 6}, "atoms_without_their_four_usual_neighbours": {"As bonded to 1 As and 2 Ga": 2, "As bonded to 1 As and 3 Ga": 2}}, "shortest_and_longest_bonds_ang": {"Ga–As": [2.38, 2.63], "As–As": [2.46, 2.46]}, "least_and_greatest_bond_angle_deg": [83, 137]}, "at_the_core": {"ang_from_the_core's_middle": 3.8, "side": "the extra half-plane's (compressed)", "clean_site's_Voronoi_volume_percent_over_the_crystal's": -7.4, "clean_site's_neighbours": {"Ga": 4}, "electron's_potential_energy_at_the_clean_site_over_the_far_atoms'_eV": 0.36, "nearest_atoms": "4 Ga at 2.37–2.52 Å", "ang_off_its_site": 0.01, "host_atoms_that_moved_over_0.3_bonds": 0, "Lowdin_charge_e": -0.08, "moment_added_to_the_cell_muB": 0.0, "charge_correction_eV": 0.06, "atoms": ["S 0.00 0.00 0.00", "Ga -0.99 0.89 -1.96", "Ga 0.01 -2.38 -0.12", "Ga 2.19 0.96 -0.33", "Ga -1.03 0.92 2.11", "As -0.42 3.24 -1.64", "As 3.26 0.11 1.66", "As 1.66 3.32 -0.34", "As -3.28 0.19 -1.87", "As 1.15 -3.11 1.86", "As -2.30 -3.04 -0.01", "As -3.30 0.20 2.10", "As 1.15 -3.12 -2.15", "As 0.02 -0.01 -3.99", "As 0.02 -0.01 4.02", "As -0.39 3.26 2.33", "As 3.27 0.12 -2.35", "Ga 2.19 0.97 3.70"]}, "in_the_perfect_crystal": {"nearest_atoms": "4 Ga at 2.49 Å", "ang_off_its_site": 0.0, "host_atoms_that_moved_over_0.3_bonds": 0, "Lowdin_charge_e": -0.1, "moment_added_to_the_cell_muB": 0.0, "charge_correction_eV": 0.06, "atoms": ["S 0.00 0.00 0.00", "Ga 2.34 0.83 0.00", "Ga -1.17 0.83 2.03", "Ga 0.00 -2.49 0.00", "Ga -1.17 0.83 -2.03", "As -1.15 3.27 1.99", "As -1.15 3.27 -1.99", "As 2.29 3.27 0.00", "As -3.47 -0.01 1.99", "As -3.47 -0.01 -1.99", "As 3.45 -0.01 -2.01", "As 3.45 -0.01 2.01", "As 1.16 -3.25 2.01", "As 1.16 -3.25 -2.01", "As -2.32 -3.25 0.00", "As 0.01 -0.01 4.00", "As 0.01 -0.01 -4.00"]}}, "run_times": ["r²SCAN relaxation of the host alone in the dipole's cell, with a search for lower electronic states, in our DFT code (576 atoms): 45 s on one H200.", "a search of a defect's sites and shapes, with the learned potential PET-MAD, 2 runs (576 atoms): 141 to 297 s each on 16 vCPUs (AMD EPYC).", "r²SCAN relaxation of the defect in the dipole's cell, with a search for lower electronic states, in our DFT code, 17 runs (576 atoms): 42 to 98 s each on one H200.", "relaxations with a learned potential, and not DFT, 7 runs (576 atoms): 4 to 10 s each on one shared H100.", "r²SCAN relaxation of the defect in the dipole's cell, with a search for lower electronic states, in our DFT code, 2 runs (576 atoms): 82 to 85 s each on one H100.", "r²SCAN relaxation of the host after the guest has left, in the dipole's cell, with a search for lower electronic states, in our DFT code (576 atoms): 58 s on one H100.", "HSE06 single point of the defect in the dipole's cell, with a search for lower electronic states, in our DFT code, 2 runs (576 atoms): 93 to 99 s each on one H200.", "HSE06 single point of the host alone in the dipole's cell, with a search for lower electronic states, in our DFT code (576 atoms): 92 s on one H200.", "r²SCAN relaxation of carriers that the clean core traps, in the dipole's cell, with a search for lower electronic states, in our DFT code (576 atoms): 54 s on one H200.", "r²SCAN relaxation of carriers that the clean core traps, in the dipole's cell, with a search for lower electronic states, in our DFT code, 7 runs (576 atoms): 51 to 119 s each on one H100.", "dielectric-dependent r²SCAN hybrid single point of the defect in the dipole's cell, with a search for lower electronic states, in our DFT code (576 atoms): 125 s on one H200.", "dielectric-dependent r²SCAN hybrid single point of the host alone in the dipole's cell, with a search for lower electronic states, in our DFT code (576 atoms): 111 s on one H200.", "r²SCAN relaxation of the host alone in the perfect supercell, with a search for lower electronic states, in our DFT code (576 atoms): 41 s on one H100.", "r²SCAN relaxation of the defect in the perfect supercell, with a search for lower electronic states, in our DFT code, 3 runs (576 atoms): 45 to 90 s each on one H200.", "HSE06 single point of the defect in the perfect supercell, with a search for lower electronic states, in our DFT code (576 atoms): 91 s on one H200.", "HSE06 single point of the host alone in the perfect supercell, with a search for lower electronic states, in our DFT code (576 atoms): 87 s on one H200.", "dielectric-dependent r²SCAN hybrid single point of the defect in the perfect supercell, with a search for lower electronic states, in our DFT code (576 atoms): 111 s on one H200.", "dielectric-dependent r²SCAN hybrid single point of the host alone in the perfect supercell, with a search for lower electronic states, in our DFT code (576 atoms): 114 s on one H200."]}